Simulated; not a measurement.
{"formula": "LaNi5H7", "space_group": "P6_3mc", "property": "magnetic ground state among collinear orders", "method": {"name": "r²SCAN", "program": "dft", "known_error": "On metals of V to Ni other than oxides and halides in our tests, it told rightly whether a magnet has a net moment or is an antiferromagnet in 82 of 96, made strong magnets' net moments 14% too large on average, and gave moments to 13 of 22 that have no magnetic order. Its competing phases and elements may have used one too. Put on one zero, their energies agreed within 0.13 meV per atom in nine of ten, but about one magnetic run in fifty ended in another state."}, "notes": ["The moments are spins alone, and a site's is that within a sphere whose radius is about 0.4 of its atom's shortest bond.", "A label such as Ni2 counts that element's sites, in the structure's order.", "Plain r²SCAN's moments in the antiferromagnetic metals that we tested were about right where the measured ones are large, but 1 to 2 μB too high where those are about 2 μB or less. Plain r²SCAN also gives moments, small or large, to many metals that have no magnetic order."], "caution": "Some of these results are doubtful; see the notes after them.", "values": {"magnetic_order": "antiferromagnetic", "kind_of_order_is_decided_in_this_method": false, "net_moment_μB_per_formula_unit": 0.0, "site_moments_μB": {"Ni2": [0.19, -0.19], "Ni3": [0.36, -0.36]}, "list_of_orders": [{"order": "the ground state's order (spins opposed in all of the Ni2–Ni3 pairs at 2.79 Å and all of the Ni3–Ni3 pairs at 4.33 Å)", "energy_meV_per_magnetic_atom": -1.9}, {"order": "spins opposed in all of the Ni2–Ni3 pairs at 2.79 Å and half of the Ni3–Ni3 pairs at 4.33 Å (0.3 μB on only 7/8 of the Ni)", "energy_meV_per_magnetic_atom": -0.6}, {"order": "parallel spins (0.3 μB on only 3/4 of the Ni)", "energy_meV_per_magnetic_atom": 0}]}, "structure": {"cell": {"a": 5.32, "c": 8.65}, "sites": [["La", "2a", 0, 0, 0], ["Ni", "2b", "1/3", "2/3", 0.011], ["Ni", "2b", "1/3", "2/3", 0.534], ["Ni", "6c", 0.5003, 0.4997, 0.2653], ["H", "2b", "1/3", "2/3", 0.195], ["H", "6c", 0.1512, 0.8488, 0.7461], ["H", "6c", 0.4937, 0.5063, 0.4566]], "relaxed_in": "r²SCAN", "starting_structure": "a calculated one from the Materials Project"}, "ground_state": {"method": "r²SCAN", "program": "dft", "energy_above_hull_meV_per_atom": 80}, "notes_on_the_results": {"notes": ["By their coarse meshes of k-points, the list's energies can be several meV off.", "The magnetic order is undecided, since the lowest states are too close to rank with confidence. One of them has a net moment of 0.8 μB per formula unit, and the values are for another. Spins are parallel out to 2.66 Å, and opposed in all of the Ni2–Ni3 pairs at 2.79 Å. The spins form (001) layers 2.0 to 2.3 Å apart, two up and two down. DFT often gives a metal weak moments that the real one lacks, so this one's may not be real.", "This is the lowest state found from 11 collinear starts. The list's distances and energies, per magnetic atom, are from rougher runs with fewer k-points, on the structure relaxed from parallel spins. With the two compared states relaxed and with the full k-points, this state lies 2.8 meV per magnetic atom below parallel spins. The list leaves out the state without moments, which lies at +5.0. The atoms that count as magnetic here are 4/5 of the Ni."]}}